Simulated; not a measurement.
{"formula": "Ti2WFe", "space_group": "P4/mmm", "property": "Bader charges", "method": {"name": "r²SCAN, with Bader's analysis of the density", "program": "our DFT code", "known_error": "In our tests on over 100 crystals, our DFT code's and VASP's mean charges of an element differed by 0.01 e in the median, and by about 0.3 e at most, in perchlorates, where our DFT code's match a calculation with all the electrons."}, "notes": ["A Bader charge is not an oxidation state: in a salt it's usually smaller, and in an alloy it also counts how the atoms share the space.", "Our own script averages the atoms' charges, and gives any maximum of the density on a bond between two like atoms of a non-metal or metalloid to those atoms.", "Electrons between the atoms, as in an electride, count as an atom's unless the density has a maximum there.", "The values leave out spin–orbit coupling.", "The remaining notes are on the crystal's structure and ground state.", "r²SCAN puts the magnetic metals Cr, Fe and Co too low in energy beside many of their compounds, so one that has been made can seem unstable, most of all where that element is among its competing phases.", "r²SCAN can give a metal moments that are too large, or that the real one lacks, and can choose the wrong order."], "values": {"mean_charges_e": {"Ti": 1.17, "W": -1.25, "Fe": -1.1}, "mean_basin_volumes_Å3": {"Ti": 10.2, "W": 21.7, "Fe": 17.1}}, "structure": {"cell": {"a": 3.084, "c": 6.216}, "sites": [["Ti", "2g", 0, 0, 0.2621], ["W", "1c", 0.5, 0.5, 0], ["Fe", "1d", 0.5, 0.5, 0.5]], "relaxed_in": "r²SCAN", "starting_structure": "a calculated one from the Alexandria database"}, "ground_state": {"method": "r²SCAN", "program": "our DFT code", "energy_above_hull_meV_per_atom": 121, "magnetic_order": "antiferromagnetic"}, "run_times": {"this_property": ["Our DFT code, r²SCAN single point with Bader charges (8 atoms, 1,936 k-points, spin-polarised): 30 s on 16 vCPUs (AMD EPYC)."]}}